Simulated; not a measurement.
{"series": "Films of N-terminated TiN(111) between Mo(110) and Cu(111)", "what_changes": "the film's thickness", "about": "These values are gathered from the members' own records, and the series may have further members that aren't given here. A pair of members is compared in the methods that have both. The methods disagree on it if two put it in opposite orders, each by more than any stated margin, and it's otherwise too close to tell if one is within that margin. Signs are counted likewise. A percentage is null where the mean size is within the margin. Agreement between methods doesn't show that they're right.", "quantities": [{"quantity": "the specific resistance at 300 K, in fΩ m²", "methods_and_checks": ["Landauer transmission at zero bias between perfect leads, by plane-wave DFT, with every method on one structure. The value is 1/G − (1/G₁ + 1/G₂)/2, where G₁ and G₂ are the ballistic conductances of the two leads alone. This method missed its lab check. On sharp joins of 27 pairs of elemental metals, the main method differed from the resistances measured in cold, mostly sputtered multilayers by a factor of 1.8 on average, with 16 too high, and several off by over threefold. A magnet counted by a quarter of the sum of its two spins' resistances. Without the 4 pairs that mix most in those samples the mean factor was 1.6. Where two pairs' measurements differ by over 75%, it ordered them rightly 83% of the time. Through a layer of h-BN it was many orders of magnitude under the one measurement, whose transferred sheet may not have been in clean contact. We found no usable measurement for a conducting liner, a residue or a compound's join."], "members": [{"member": "3 atomic planes of N-terminated TiN(111)", "note": "10:9:12 cells of Mo:TiN:Cu, with their closest rows of metal atoms 0° and 29° apart and strains of up to 1.9%. Other forms, in r²SCAN: 7.53 (0.02 J/m² higher).", "r²SCAN": 7.37, "PBEsol": 6.18, "LAK": 8.16}, {"member": "7 atomic planes of N-terminated TiN(111)", "note": "10:9:12 cells of Mo:TiN:Cu, with their closest rows of metal atoms 0° and 29° apart and strains of up to 1.9%. Other forms, in r²SCAN: 5.31 (0.02 J/m² higher).", "r²SCAN": 5.38, "PBEsol": 4.75, "LAK": 5.82}], "agreement": {"margin": 0.02, "all methods": {"on_each_member's_sign": {"agree": 2, "disagree": 0}, "on_each_pair's_order": {"agree": 1, "disagree": 0}}, "PBEsol against r²SCAN": {"on_each_member's_sign": {"agree": 2, "disagree": 0}, "on_each_pair's_order": {"agree": 1, "disagree": 0}, "mean_difference": -0.91, "mean_absolute_difference_as_percent_of_the_mean_size": 14.3, "mean_absolute_difference_in_changes_between_members_as_percent_of_their_mean_size": 28.1}, "LAK against r²SCAN": {"on_each_member's_sign": {"agree": 2, "disagree": 0}, "on_each_pair's_order": {"agree": 1, "disagree": 0}, "mean_difference": 0.615, "mean_absolute_difference_as_percent_of_the_mean_size": 9.6, "mean_absolute_difference_in_changes_between_members_as_percent_of_their_mean_size": 17.6}}}, {"quantity": "the work of adhesion (the least, where several interfaces were parted), in J/m²", "methods_and_checks": ["Plane-wave DFT, at 0 K, with the other methods as single points. Works of adhesion missed our lab check, on 12 similar pairs, nearly all with Cu. Clean cells at 0 K differed from the measurements, most of which were made hot, by 99% of their size on average (10 too high)."], "members": [{"member": "3 atomic planes of N-terminated TiN(111)", "note": "10:9:12 cells of Mo:TiN:Cu, with their closest rows of metal atoms 0° and 29° apart and strains of up to 1.9%.", "r²SCAN": 2.14, "PBEsol": 2.38, "RPBE": 1.16}, {"member": "7 atomic planes of N-terminated TiN(111)", "note": "10:9:12 cells of Mo:TiN:Cu, with their closest rows of metal atoms 0° and 29° apart and strains of up to 1.9%.", "r²SCAN": 2.06, "PBEsol": 2.36, "RPBE": 1.12}], "agreement": {"margin": 0.05, "all methods": {"on_each_member's_sign": {"agree": 2, "disagree": 0}, "on_each_pair's_order": {"agree": 0, "disagree": 0, "too_close_to_tell": 1}}, "PBEsol against r²SCAN": {"on_each_member's_sign": {"agree": 2, "disagree": 0}, "on_each_pair's_order": {"agree": 0, "disagree": 0, "too_close_to_tell": 1}, "mean_difference": 0.27, "mean_absolute_difference_as_percent_of_the_mean_size": 12.9, "mean_absolute_difference_in_changes_between_members_as_percent_of_their_mean_size": 75.0}, "RPBE against r²SCAN": {"on_each_member's_sign": {"agree": 2, "disagree": 0}, "on_each_pair's_order": {"agree": 0, "disagree": 0, "too_close_to_tell": 1}, "mean_difference": -0.96, "mean_absolute_difference_as_percent_of_the_mean_size": 45.7, "mean_absolute_difference_in_changes_between_members_as_percent_of_their_mean_size": 50.0}}}]}